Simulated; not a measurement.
{"formula": "RbFe(SO4)2", "space_group": "C2/m", "property": "refractive index and optical absorption", "method": {"name": "r²SCAN+U by independent particles, moved to HSE06's gap, without excitons, local fields, phonons or spin–orbit coupling", "program": "dft", "known_error": "We have no test on magnets, and in our tests on 54 other crystals with direct gaps over 1.2 eV, it missed the refractive index measured below the gap by 3% on average."}, "notes": ["In a magnet one shift for all transitions is crude, and those within an ion's own shell, which colour many such crystals, are missing.", "The onsets share the error of HSE06's gap. In our tests on 44 magnetic insulators of 3d metals, HSE06 missed the measured gap, mostly an edge of absorption, by 0.7 eV on average, and was usually too wide.", "The remaining notes are on the crystal's structure and ground state.", "In our tests on oxides, the gap in r²SCAN with a U missed measured ones by 0.5 eV on average, and was about as often too wide as too narrow.", "r²SCAN+U can choose the wrong magnetic order, or give one to a crystal that really has none."], "values": {"refractive_index_at_long_wavelengths": 1.67, "electronic_permittivity": 2.78, "refractive_index_at_589_nm": 1.71, "refractive_index_at_589_nm_by_polarisation": {"at 8° from c": 1.69, "at 12° from b": 1.71, "at 18° from a": 1.71}, "birefringence_at_long_wavelengths": 0.011, "birefringence_at_589_nm": 0.02, "abbe_number": 20, "onset_of_direct_absorption_at_1_per_μm_eV": 3.8, "onset_above_band_gap_eV": 0.11, "onset_of_direct_absorption_at_10_per_μm_eV": 3.94, "direct_absorption_at_589_nm_per_μm": 0, "efficiency_of_an_ideal_solar_cell_0.5_μm_thick_by_direct_absorption_percent": 0.3}, "structure": {"cell": {"a": 8.207, "b": 5.2, "c": 8.224, "beta": 95.89}, "sites": [["Rb", "2a", 0, 0, 0], ["Fe", "2c", 0, 0, 0.5], ["S", "4i", 0.3735, 0, 0.6933], ["O", "4i", 0.2391, 0, 0.559], ["O", "4i", 0.3178, 0, 0.8548], ["O", "8j", 0.0228, 0.2682, 0.326]], "relaxed_in": "r²SCAN+U (U = 2.5 eV on Fe)", "starting_structure": "a calculated one from the Alexandria database"}, "ground_state": {"method": "r²SCAN+U", "program": "dft", "energy_above_hull_meV_per_atom": 0, "magnetic_order": "antiferromagnetic"}, "notes_on_the_results": {"notes": ["Every transition is moved up by 1.12 eV, which makes the least direct gap 3.70 eV, as in HSE06. That is also its band gap, to within 0.02 eV.", "The transition across r²SCAN+U's least direct gap is forbidden or nearly so: its Kane energy 2|p|²/m is under 0.01 eV. No transition at that point up to 3.0 eV higher has a mean Kane energy of 1 eV.", "The polarisations' onsets lie close together: their spread, from where one reaches 1 per μm to where all do, is 0.07 eV.", "Up to 11 eV, the mean ε₂, smoothed by 0.1 eV, has peaks of 2.4 at 4.2 eV, 1.5 at 5.3 eV, 1.3 at 6.9 eV and 0.53 at 7.6 eV."]}, "run_times": {"this_property": ["HSE06 single point with band energies (24 atoms, 32 k-points, bands at 1 k-point, spin-polarised): 72 s on 16 vCPUs (Intel Xeon).", "r²SCAN+U single point with independent-particle optics (24 atoms, 128 k-points, 169 bands, k·p interpolation between the k-points, spin-polarised): 2.1 min on 16 vCPUs (Intel Xeon).", "r²SCAN+U single point with independent-particle optics (24 atoms, 128 k-points, 1 k-point for the optics, 49 empty bands, spin-polarised): 69 s on 16 vCPUs (Intel Xeon).", "Together these used 71 vCPU-minutes."]}}